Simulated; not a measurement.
{"material": "amorphous SiO₂/largely crystalline HfO₂ with an oxide layer of 75% Ba and 25% Ti", "family": "dipole layers between amorphous silica and largely crystalline hafnia", "design": {"dopant": "Ba", "codopant": "Ti", "share": 25}, "added_cations_1e14_per_cm2": {"Ba": 5.44, "Ti": 1.81}, "method": "Learned potentials made this structure. NEP89 quenched the two films, and PET-MAD relaxed them, and then, with every mass set to 25 u, melted the middle of the stack at 5000 K, held it at 3200 K for 4.5 ps, cooled it to 1400 K in 9 ps and then to 100 K, and relaxed it. r²SCAN at 500 eV (PAW, Γ point, dipole correction) then relaxed it for up to 12 steps, towards 0.12 eV/Å. Atoms tagged 0 stayed where the potentials put them, and those tagged 2 moved as one body. The undoped stacks' and crystalline oxides' values were calculated beforehand in the DFT code, with the same PAW files. A threshold shift is the vacuum step of a blank, which is the same stack with a layer of HfO₂, less this stack's.", "check_against_measurements": "This method missed its check: for six elements, differences between mean shifts were 0.32 V off, where 0.25 was allowed and predicting no change gives 0.44. That supports a large change's direction, and not its size. The other quantities are unchecked. No measured shift was compared for Ba. Measured with Ti alone, in other stacks: about +0.25 V for 1 nm of its oxide (Maeng et al., Applied Physics Letters 96, 082905, 2010).", "limits": "There is no silicon channel, gate metal or fixed charge, and the layer was put at the interface by hand. The potentials have no explicit long-range electrostatics. PET-MAD's energies favour large dipoles more than r²SCAN's do, so it probably exaggerates differences between layers. The slab's free faces can set its gap. The melt's height is fixed by an assumed volume for each oxide, which the added thickness mostly repeats.", "note": "This is one small glass. Its step scatters from glass to glass by 0.6 to 1.2 V, depending on the layer, so only the mean of many is a prediction. A state's shares are as the DFT code divides it among the atoms, and another division would give other shares.", "zero_of_the_shifts": "The blank only adds HfO₂ to HfO₂, which should shift nothing, yet its vacuum step lies 0.26 ± 0.05 V from that of the stack with no layer, for an unknown cause. So the zero of these shifts is unsure by about that much, and those from the blank were mostly more negative than the measured ones.", "threshold_shift_of_all_cells_V": {"mean": -1.033, "standard_error": 0.081, "cells": 127, "mean_from_the_stack_with_no_layer": -0.768}, "r2SCAN": {"vacuum_step_hafnia_less_silica_eV": 0.188, "slab_gap_eV": 3.493, "highest_filled_state_shares": {"O": 0.92, "Si": 0.0, "Hf": 0.04, "Ba": 0.04, "Ti": 0.0}, "lowest_empty_state_shares": {"O": 0.2, "Si": 0.0, "Hf": 0.04, "Ba": 0.0, "Ti": 0.75}, "threshold_shift_V": -1.65, "largest_force_left_eV_per_angstrom": 0.258, "dopants": {"Ba": {"effective_coordination_number": 5.07, "oxygen_bond_angstrom": 2.644, "share_of_its_oxygens_on_Si": 0.33, "share_of_its_oxygens_on_Hf": 0.57}, "Ti": {"effective_coordination_number": 4.31, "oxygen_bond_angstrom": 1.894, "share_of_its_oxygens_on_Si": 0.18, "share_of_its_oxygens_on_Hf": 0.64}}, "Si_O_Si_bridges": 45, "oxygens_on_one_Si": 6, "O_O_bonds": 0}, "structure_from_the_learned_potentials": {"cell_angstrom": [10.5, 10.5, 30.0], "elements": "O Si O O O O O O O O O O O Si Si Si O O Si Si O O O O Si Si O Si Si O Si O Si O O O O Si O Si Si O O O Si O O O O O Si O O O O O O O Si O Si O Si O O Si Si Si Si O O O Hf O O Hf Hf O O O O O O O O O O O O Hf O O O Hf O Hf O O O O O O Hf O Hf O O Hf Hf Hf O O Hf O O O Hf Hf O O O O Hf O Hf Hf O Hf O Hf O Hf O O Hf Hf O O O Hf O O O Hf O Ba O Ba O Ba O Ba O O Ti Ti Ba O O O O Ba", "tags": "011001110001000011001101111100011001001110000010100101100001111000110011111211222221112122211112112122211122112122221122112121221122211222111212111111111111111111", "positions_angstrom": [[9.02, 7.674, 6.32], [7.778, 7.906, 12.361], [3.236, 7.518, 10.939], [6.569, 7.898, 8.93], [5.704, 0.952, 7.971], [2.027, 0.441, 15.087], [6.64, 3.885, 12.097], [2.421, 1.912, 9.975], [7.184, 9.766, 6.382], [5.627, 4.313, 5.754], [6.888, 3.154, 7.638], [1.141, 3.632, 11.583], [9.786, 10.264, 6.279], [10.114, 6.482, 6.658], [3.222, 9.884, 6.6], [6.782, 3.162, 6.01], [9.048, 7.992, 13.299], [2.48, 4.798, 13.947], [4.653, 4.762, 7.019], [9.652, 3.538, 6.294], [5.647, 5.978, 10.602], [1.023, 6.285, 10.912], [3.261, 10.345, 8.152], [5.616, 2.66, 10.026], [6.068, 5.387, 12.052], [2.411, 6.374, 10.096], [1.956, 9.827, 10.389], [10.087, 6.893, 13.969], [9.175, 4.836, 8.916], [6.327, 1.685, 5.52], [5.993, 0.391, 6.448], [6.964, 10.144, 10.226], [3.062, 9.089, 11.4], [0.166, 2.249, 6.153], [3.303, 5.57, 6.595], [10.139, 5.54, 12.971], [5.41, 5.811, 7.985], [2.508, 6.942, 7.012], [4.506, 9.805, 11.164], [6.692, 2.486, 11.26], [7.682, 8.854, 9.581], [2.224, 7.022, 8.604], [3.272, 8.268, 6.52], [9.987, 6.098, 8.25], [8.67, 9.215, 6.81], [1.891, 0.118, 5.978], [8.347, 8.051, 10.826], [4.352, 3.371, 7.856], [6.13, 1.201, 12.16], [10.084, 5.055, 5.848], [0.534, 0.724, 6.682], [9.681, 4.548, 10.419], [1.067, 7.062, 6.3], [3.649, 3.17, 12.092], [9.514, 6.632, 15.446], [8.748, 9.251, 8.432], [8.274, 3.358, 5.438], [9.363, 3.619, 7.878], [5.638, 2.512, 8.444], [7.112, 6.46, 12.666], [6.019, 10.201, 11.562], [4.796, 5.38, 13.039], [0.235, 5.03, 11.557], [4.597, 10.316, 5.88], [0.81, 0.624, 8.312], [6.348, 6.304, 9.185], [2.612, 3.35, 10.866], [3.83, 4.062, 13.509], [2.168, 0.381, 9.201], [7.698, 5.417, 9.18], [6.641, 9.072, 12.582], [2.926, 4.784, 10.062], [8.935, 8.253, 16.649], [5.764, 3.763, 18.752], [5.45, 8.979, 18.695], [1.98, 0.753, 24.129], [2.075, 9.851, 20.459], [9.343, 1.073, 19.278], [3.728, 7.152, 24.561], [3.728, 9.959, 24.501], [7.227, 9.961, 24.509], [7.23, 1.902, 24.56], [3.729, 4.71, 24.506], [7.219, 0.701, 20.488], [7.225, 3.511, 20.9], [3.967, 6.296, 16.758], [8.969, 4.756, 22.553], [0.207, 9.445, 16.167], [8.978, 7.477, 22.745], [8.978, 0.755, 24.131], [5.477, 10.004, 22.548], [3.228, 1.47, 17.427], [0.429, 1.983, 17.197], [5.409, 10.201, 20.394], [0.202, 3.433, 20.913], [1.979, 6.004, 24.134], [7.469, 5.993, 20.27], [2.568, 9.339, 12.883], [8.968, 10.005, 22.547], [7.792, 9.543, 15.888], [7.227, 4.712, 24.515], [5.478, 4.756, 22.552], [5.48, 0.754, 24.133], [3.784, 3.775, 20.778], [5.634, 4.852, 20.375], [3.774, 8.769, 20.908], [3.729, 1.9, 24.559], [0.23, 3.34, 23.033], [1.778, 4.988, 20.368], [3.725, 7.588, 18.227], [1.976, 4.752, 22.551], [0.061, 5.99, 20.242], [3.731, 8.59, 23.03], [1.98, 2.225, 22.742], [5.479, 7.477, 22.748], [1.976, 10.0, 22.546], [1.968, 10.374, 17.065], [9.082, 4.762, 20.45], [0.227, 9.959, 24.499], [0.23, 7.152, 24.559], [5.342, 1.262, 19.013], [7.166, 8.743, 20.875], [0.23, 8.589, 23.029], [1.559, 1.066, 19.457], [7.229, 3.345, 23.036], [8.881, 9.942, 20.355], [7.23, 7.153, 24.562], [3.73, 3.341, 23.033], [0.204, 9.152, 20.914], [7.265, 2.243, 19.065], [0.231, 1.9, 24.558], [8.978, 6.006, 24.136], [5.481, 2.227, 22.747], [5.218, 6.492, 19.295], [6.96, 7.578, 19.109], [5.48, 6.005, 24.137], [8.979, 2.229, 22.745], [0.228, 4.71, 24.504], [3.428, 9.072, 16.55], [3.463, 2.15, 19.333], [2.63, 6.361, 19.348], [1.979, 7.474, 22.744], [8.721, 8.77, 18.691], [7.228, 8.594, 23.033], [3.656, 0.775, 20.762], [6.233, 4.755, 16.444], [0.967, 7.712, 14.049], [2.248, 3.73, 16.258], [8.139, 2.203, 10.751], [5.443, 0.343, 16.394], [1.869, 3.587, 18.886], [3.459, 7.257, 14.484], [9.05, 3.582, 18.815], [2.125, 9.013, 18.649], [1.074, 9.718, 14.184], [0.156, 2.359, 18.914], [9.121, 1.183, 15.601], [7.474, 6.942, 17.305], [7.269, 2.064, 17.103], [10.355, 0.152, 13.376], [4.53, 3.329, 14.749], [10.188, 1.205, 11.106]]}, "structure_after_r2SCAN": {"cell_angstrom": [10.5, 10.5, 30.0], "elements": "O Si O O O O O O O O O O O Si Si Si O O Si Si O O O O Si Si O Si Si O Si O Si O O O O Si O Si Si O O O Si O O O O O Si O O O O O O O Si O Si O Si O O Si Si Si Si O O O Hf O O Hf Hf O O O O O O O O O O O O Hf O O O Hf O Hf O O O O O O Hf O Hf O O Hf Hf Hf O O Hf O O O Hf Hf O O O O Hf O Hf Hf O Hf O Hf O Hf O O Hf Hf O O O Hf O O O Hf O Ba O Ba O Ba O Ba O O Ti Ti Ba O O O O Ba", "tags": "011001110001000011001101111100011001001110000010100101100001111000110011111211222221112122211112112122211122112122221122112121221122211222111212111111111111111111", "positions_angstrom": [[9.02, 7.674, 6.32], [7.786, 7.872, 12.384], [3.266, 7.486, 10.901], [6.569, 7.898, 8.93], [5.704, 0.952, 7.971], [1.944, 0.006, 15.155], [6.738, 3.881, 12.039], [2.457, 1.9, 9.887], [7.184, 9.766, 6.382], [5.627, 4.313, 5.754], [6.888, 3.154, 7.638], [1.161, 3.552, 11.486], [9.786, 10.264, 6.279], [10.114, 6.482, 6.658], [3.222, 9.884, 6.6], [6.782, 3.162, 6.01], [9.07, 7.818, 13.311], [2.429, 4.53, 13.873], [4.653, 4.762, 7.019], [9.652, 3.538, 6.294], [5.63, 5.934, 10.581], [1.044, 6.22, 10.913], [3.261, 10.345, 8.152], [5.668, 2.655, 10.018], [6.048, 5.337, 12.036], [2.425, 6.345, 10.085], [1.994, 9.825, 10.393], [10.056, 6.643, 13.945], [9.175, 4.836, 8.916], [6.327, 1.685, 5.52], [5.993, 0.391, 6.448], [6.929, 10.122, 10.221], [3.058, 9.033, 11.423], [0.166, 2.249, 6.153], [3.303, 5.57, 6.595], [10.088, 5.342, 12.907], [5.41, 5.811, 7.985], [2.508, 6.942, 7.012], [4.518, 9.757, 11.289], [6.764, 2.463, 11.235], [7.684, 8.849, 9.593], [2.224, 7.022, 8.604], [3.272, 8.268, 6.52], [9.987, 6.098, 8.25], [8.67, 9.215, 6.81], [1.891, 0.118, 5.978], [8.345, 8.042, 10.84], [4.352, 3.371, 7.856], [6.167, 1.206, 12.147], [10.084, 5.055, 5.848], [0.534, 0.724, 6.682], [9.687, 4.502, 10.384], [1.067, 7.062, 6.3], [3.674, 3.047, 11.984], [9.473, 6.259, 15.374], [8.748, 9.251, 8.432], [8.274, 3.358, 5.438], [9.363, 3.619, 7.878], [5.638, 2.512, 8.444], [7.016, 6.476, 12.653], [6.043, 10.191, 11.594], [4.765, 5.208, 12.997], [0.258, 4.938, 11.507], [4.597, 10.316, 5.88], [0.81, 0.624, 8.312], [6.348, 6.304, 9.185], [2.637, 3.312, 10.788], [3.812, 3.867, 13.442], [2.168, 0.381, 9.201], [7.698, 5.417, 9.18], [6.743, 9.119, 12.626], [2.944, 4.761, 10.012], [8.768, 7.78, 16.612], [5.17, 3.005, 18.752], [5.248, 8.272, 18.646], [1.747, 0.105, 24.037], [1.828, 9.235, 20.351], [9.008, 0.48, 19.112], [3.496, 6.504, 24.468], [3.496, 9.311, 24.409], [6.994, 9.312, 24.417], [6.998, 1.254, 24.467], [3.496, 4.061, 24.414], [7.005, 0.076, 20.521], [6.93, 2.882, 20.744], [3.545, 5.698, 16.718], [8.736, 4.108, 22.461], [0.032, 9.058, 16.122], [8.745, 6.829, 22.653], [8.745, 0.107, 24.039], [5.245, 9.356, 22.456], [3.074, 0.932, 17.366], [0.17, 1.64, 17.052], [5.195, 9.531, 20.314], [-0.033, 2.764, 20.812], [1.746, 5.356, 24.041], [7.257, 5.35, 20.179], [2.469, 9.163, 12.873], [8.735, 9.356, 22.455], [7.601, 9.044, 15.848], [6.994, 4.063, 24.422], [5.245, 4.107, 22.46], [5.247, 0.106, 24.041], [3.551, 3.13, 20.788], [5.36, 4.231, 20.3], [3.555, 8.163, 20.815], [3.496, 1.252, 24.467], [-0.003, 2.692, 22.941], [1.607, 4.291, 20.321], [3.522, 6.95, 18.232], [1.744, 4.103, 22.459], [-0.098, 5.306, 20.05], [3.498, 7.941, 22.938], [1.747, 1.577, 22.65], [5.246, 6.828, 22.656], [1.744, 9.352, 22.454], [1.768, 9.817, 17.129], [8.891, 4.154, 20.359], [-0.006, 9.311, 24.407], [-0.003, 6.504, 24.467], [5.28, 0.501, 18.868], [6.966, 8.101, 20.771], [-0.003, 7.94, 22.937], [1.143, 0.232, 19.111], [6.996, 2.697, 22.944], [8.655, 9.347, 20.289], [6.998, 6.505, 24.47], [3.497, 2.692, 22.941], [-0.033, 8.537, 20.827], [7.145, 1.564, 19.046], [-0.002, 1.252, 24.466], [8.745, 5.358, 24.044], [5.248, 1.579, 22.655], [5.144, 5.735, 18.964], [6.803, 6.939, 19.003], [5.247, 5.357, 24.045], [8.746, 1.58, 22.653], [-0.005, 4.062, 24.412], [3.261, 8.545, 16.596], [3.541, 1.654, 19.166], [2.649, 5.678, 19.531], [1.746, 6.826, 22.652], [8.527, 8.193, 18.621], [6.996, 7.946, 22.941], [3.411, 0.179, 20.503], [5.996, 4.193, 16.555], [0.951, 7.42, 14.028], [2.139, 3.256, 16.172], [8.205, 2.136, 10.73], [5.247, -0.252, 16.359], [1.73, 2.901, 18.835], [3.38, 6.958, 14.527], [8.808, 2.978, 18.745], [1.892, 8.277, 18.602], [0.948, 9.427, 14.196], [-0.016, 1.761, 18.794], [8.836, 0.759, 15.567], [7.35, 6.389, 17.167], [6.986, 1.64, 17.055], [10.27, -0.019, 13.408], [4.512, 3.068, 14.627], [10.244, 1.1, 11.232]]}, "run_times": ["melt and quench of 2 cells with the learned potential PET-MAD, 64 runs (162 atoms): 2,388 to 5,431 s each on 4 vCPUs (AMD EPYC, Intel Xeon).", "r²SCAN relaxation, 127 runs (162 atoms): 102 to 823 s each on 16 vCPUs (AMD EPYC, Intel Xeon).", "HSE06 single point, 4 runs (162 atoms): 502 to 1,070 s each on 16 vCPUs (AMD EPYC, Intel Xeon)."]}